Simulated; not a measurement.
{"film": "amorphous In–Ga–Zn oxide (In:Ga:Zn = 2:1:2)", "defect": "one added H", "method": "Plane-wave PAW DFT in VASP 6.6.1, with the potentials In_d, Ga_d_GW, Zn, O and H, at 450 eV, in a periodic amorphous cell of about 72 metal atoms, made self-consistent at the one k-point (¼, ¼, ¼). Each run begins with a rough one in PBEsol, which in a charged cell gives a BRMIX warning, as it starts from neutral atoms. Every run is a single point at a structure that r²SCAN relaxed in our DFT code, in a cell that a learned potential had quenched. A defect's structure is a minimum from a search about one site. It needn't be the lowest there, nor its charge the stable one. The cell has one defect for about 100 O, and a uniform background cancels any charge. Its O are matched to the perfect film's by the least movement, which also names any vacant site, and a distance from the defect is from the nearest of that site and its H. r²SCAN and LAK are meta-GGAs, and HSE06 is a screened hybrid. A shift is a core electron's binding energy, as XPS sees it, less its element's mean in the perfect cell. An initial-state shift has no hole, and is that of the depth of r²SCAN's 1s level, for the metals too. A shift with the hole comes from the cost in total energy of taking an electron from one atom's O 1s, In 3d, Ga 2p or Zn 2p shell and out of the cell, while the valence electrons relax, without spin, and the atoms and the other core electrons are held. That cost less the 1s level's depth is set against its mean over eight O, or two atoms of that metal, drawn at random from the perfect cell, and the difference is added to the initial-state shift. A defect's cell is aligned with the perfect one on the levels of the half of the atoms that lie furthest from the defect. The atoms described are any hydroxyl's O, the nearest metal to any H on metal and, where electrons are trapped, the nearby metal or pair of metals whose spheres gain most s electrons in r²SCAN. Beside an H, those must also match the metals that hold the electrons in our DFT code. If that leaves no O or no metal, the most changed one is added, which is that within 4 Å whose 1s level the defect moves most, up or down. In, Ga and Zn count as bonded to O within 2.65, 2.35 and 2.5 Å, and to H within 2.45, 2.2 and 2.25, and H to O within 1.3.", "film's_making": "The film is modelled by 7 cubic, periodic and stoichiometric cells of 161 atoms, with no surface and no hydrogen of their own. A learned potential cooled each from a melt, at 10 K/ps from 1,900 to 700 K, at no pressure. 1 more of this film's cells was dropped for beginning to crystallise. r²SCAN relaxed the cells to zero pressure, though a cube keeps a shear stress of about 1 GPa, and aged them: it put a vacancy (neutral, and +2) or a proton at each O, or a hydride beside each metal atom, relaxed, undid that and relaxed again, and kept any form that was over 0.04 eV lower with no O–O or metal–metal bond. A wider search can still find lower ones. A sputtered or ALD film isn't made so, and its structure may differ.", "known_errors": "An initial-state shift can have the wrong sign beside a defect: in our first 450 or so defects, r²SCAN's hole added 0.4 to 1.0 eV at a hydroxyl, and took 0.3 to 1.0 eV from a metal with trapped electrons, 0.2 ± 0.1 from a hydride's metal and 0.1 ± 0.2 from an O beside a vacancy. Beside a charged defect that was alone, with no free carriers, the shifts would be roughly 0.2 eV higher for each positive charge and lower for each negative one, which can be 100% of them, and that isn't added. The few drawn atoms leave the zero of the shifts with a hole unsure by about 0.04 eV, or 8% of a shift of 0.5 eV. In five defects' cells, a cutoff of 600 eV or four k-points moved r²SCAN's shifts by at most 0.01 eV, or 2% of their mean size. Between gases, such shifts were within about 5% of those of PySCF with all electrons, though each metal had only two or three gases. No larger cell was tried, and no second code has repeated a film.", "lab_check": "Against hydroxyls' measured O 1s shifts in eight crystalline hydroxides and oxyhydroxides, r²SCAN's were 14% (0.16 eV) off on average, mostly too small, which passes our bar of 25%. LAK's and HSE06's were 12% off. In amorphous InGaZnO₄, ZnGa₂O₄ and ZnAl₂O₄, seven separations of O 1s from a metal's line, less the same in that metal's own oxide, were 92% (0.23 eV) off in r²SCAN, which misses that bar, though the sources themselves scatter by 0.1 to 0.3 eV. The shifts of metal–metal bonds in GaSe and InSe had the right sign and were 33% too small, but are too few for a test. No shift at a vacancy or a hydride was checked.", "series": "XPS shifts: added H atoms in amorphous In–Ga–Zn oxide (In:Ga:Zn = 2:1:2)", "cell": {"name": "cell 5, site 159", "atoms_with_no_defect": "In28 Ga14 Zn28 O91", "side_Å": 12.76, "film's_density_g/cm³": 6.03}, "charge": "−1", "hydrogen_is": "a hydroxyl", "atoms_within_4_Å_of_the_defect_or_described_below,_by_their_numbers_in_this_cell,_xyz_in_Å": "H 161: 0.00 0.00 0.00; O 158: 0.67 -0.47 -0.56; O 150: -1.46 0.14 0.74; Zn 49: -0.53 -0.86 -2.21; Zn 64: 0.45 -2.46 -0.19; In 21: -0.67 -0.55 2.52; O 116: 2.36 1.63 0.40; In 8: 2.90 -0.34 -0.21; In 27: -2.06 2.08 0.42; O 99: -2.43 -0.45 -1.91; O 120: -1.62 -2.81 -0.22; In 3: -3.05 -1.16 0.06; O 136: -0.11 3.22 0.77; O 96: 0.15 0.61 -3.30; O 159: 0.52 -2.61 -2.18; O 83: 0.55 1.24 3.18; O 95: 2.51 -2.44 -0.15; Zn 57: -0.32 2.38 -2.60; Ga 41: 1.55 3.19 -0.04; O 121: -2.01 2.58 -1.65; In 26: 2.49 1.26 2.49; O 93: -2.49 -2.12 2.18; Zn 63: 0.76 -2.40 3.57", "about_this_form": ["A wider search in r²SCAN has since found a lower form at this site and charge.", "In r²SCAN this form's highest filled level lies over the conduction edge or within 0.3 eV of it, so in a larger cell the band may take its electrons.", "Its H is bonded as at charge +1, and metals nearby trap the two further electrons. Except in Ga-rich films with no In, such forms nearly always lie over their site's form at +1 in HSE06, even with the Fermi level at the conduction edge.", "The film doesn't go back once this defect is undone, so its changes include a lasting rearrangement."], "atoms": [{"line": "O 1s of atom 158", "is": "a hydroxyl's O", "neighbours_(and_how_many_O_each_metal_has)": "Zn at 2.04 Å (5 O), Zn at 2.08 Å (4 O), In at 2.26 Å (5 O); H at 0.989 Å", "from_the_defect_Å": 0.99, "in_the_perfect_film": "Zn at 1.94 Å (4 O), Zn at 2.02 Å (5 O), In at 2.07 Å (5 O)", "moved_from_there_Å": 2.7, "initial-state_shift_in_r²SCAN_eV": 0.01, "of_which_the_change_from_the_perfect_film_eV": 0.5, "shift_with_the_hole_eV": {"r²SCAN": 0.6, "LAK": 0.71, "HSE06": 0.58}}, {"line": "In 3d of atom 21", "is": "a metal with a share of the trapped electrons", "neighbours": "O at 2.07, 2.12, 2.27 and 2.43 Å; nearest metal Zn at 2.56 Å", "from_the_defect_Å": 2.67, "in_the_perfect_film": "O at 2.04, 2.06, 2.07, 2.19 and 2.30 Å; nearest metal Zn at 3.02 Å", "moved_from_there_Å": 0.5, "s_electrons_gained_in_r²SCAN": 0.16, "initial-state_shift_in_r²SCAN_eV": -0.22, "of_which_the_change_from_the_perfect_film_eV": 0.13, "shift_with_the_hole_eV": {"r²SCAN": -0.77, "LAK": -0.81, "HSE06": -0.89}}, {"line": "Zn 2p of atom 63", "is": "a metal with a share of the trapped electrons", "neighbours": "O at 1.95, 2.00 and 2.24 Å; nearest metal In at 2.56 Å", "from_the_defect_Å": 4.37, "in_the_perfect_film": "O at 1.93, 1.94, 2.02 and 2.18 Å; nearest metal Zn at 2.97 Å", "moved_from_there_Å": 0.1, "s_electrons_gained_in_r²SCAN": 0.07, "initial-state_shift_in_r²SCAN_eV": 0.54, "of_which_the_change_from_the_perfect_film_eV": 0.52, "shift_with_the_hole_eV": {"r²SCAN": -0.05, "LAK": -0.12, "HSE06": -0.11}}], "other_atoms_within_4_Å": {"columns": "the atom (and its neighbours), its distance from the defect in Å, its initial-state shift in r²SCAN, and the change in that from the perfect film, in eV", "rows": ["O 150 (In3) 1.64 -0.42 -0.04", "Zn 49 (4 O) 2.43 -0.09 0.06", "Zn 64 (5 O) 2.50 -0.47 -0.24", "O 116 (In2Ga) 2.90 -0.18 -0.26", "In 8 (5 O) 2.92 0.01 -0.09", "In 27 (6 O) 2.95 -0.03 -0.10", "O 99 (In2Zn2) 3.12 -0.19 0.19", "O 120 (In2GaZn) 3.25 -0.61 0.03", "In 3 (7 O) 3.26 -0.06 -0.01", "O 136 (In2GaZn) 3.31 -0.03 -0.05", "O 96 (InZn3) 3.36 0.15 -0.02", "O 159 (GaZn3) 3.44 -0.19 -0.24", "O 83 (In3Zn) 3.46 -0.20 -0.05", "O 95 (InZn3) 3.51 -0.44 -0.26", "Zn 57 (4 O) 3.54 0.71 0.09", "Ga 41 (4 O) 3.55 0.04 -0.09", "O 121 (In2Zn2) 3.66 0.34 0.00", "In 26 (5 O) 3.74 -0.05 -0.15", "O 93 (In2Ga2) 3.93 0.07 -0.15"]}, "initial-state_shifts_in_r²SCAN_of_the_cell's_90_O_other_than_a_hydroxyl's": {"mean_change_from_the_perfect_film_of_the_11_within_4_Å_eV": -0.08, "greatest_eV": {"here": 1.19, "at_the_same_sites_in_the_perfect_film": 1.16}, "number_over_+0.8_eV": {"here": 2, "at_the_same_sites_in_the_perfect_film": 4}}, "rough_addition_to_the_shifts_beside_the_defect_if_it_were_alone,_with_no_background_or_free_carriers,_as_a_point_charge_in_the_film's_calculated_static_permittivity_eV": -0.2, "mean_seconds_for_one_hole_on_16_vCPUs,_with_the_last_two_starting_from_r²SCAN's_orbitals": {"the start in PBEsol": 255, "r²SCAN": 410, "LAK": 595, "HSE06": 2649}, "run_times": ["r²SCAN ground state, with core levels and field gradients, in VASP, 2 runs (161 to 162 atoms): 564 to 686 s each on 16 vCPUs (AMD EPYC).", "single points with a core hole in r²SCAN, then LAK, then HSE06, in VASP, 3 runs (162 atoms): 3,503 to 4,707 s each on 16 vCPUs (AMD EPYC, Intel Xeon).", "LAK ground state, with core levels and field gradients, in VASP (162 atoms): 720 s on 16 vCPUs (AMD EPYC).", "HSE06 ground state, with core levels and field gradients, in VASP (162 atoms): 2,939 s on 16 vCPUs (Intel Xeon)."]}